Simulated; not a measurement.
{"formula": "YbHgPb", "space_group": "P6_3/mmc", "property": "band gap", "method": {"name": "HSE06, without phonons or spin–orbit coupling", "program": "dft", "known_error": "In our tests HSE06 closed several narrow gaps, of up to 0.3 eV, and an optical one of 0.75 eV. A zero can also be false where the real crystal has a lower symmetry."}, "notes": ["The remaining notes are on the crystal's structure and ground state.", "A real form can lie above another if it is made at high pressure or temperature. DFT can also misrank two forms, as r²SCAN puts rutile above anatase, and hcp Co above bcc.", "r²SCAN binds trivalent Yb too weakly, by about 0.6 eV for each Yb atom beyond its usual error, and divalent YbCl₂ by 0.4, in our tests against measurement. It also puts Yb's filled 4f levels too high, which narrows the gap of a compound of divalent Yb or closes it."], "caution": "The crystal's structure or ground state is in some doubt; see the notes after the results.", "structure": {"cell": {"a": 5.083, "c": 7.201}, "sites": [["Yb", "2a", 0, 0, 0], ["Hg", "2c", "1/3", "2/3", 0.25], ["Pb", "2d", "1/3", "2/3", 0.75]], "relaxed_in": "r²SCAN", "starting_structure": "a calculated one from the Materials Project"}, "values": {"band_gap_eV": 0.0, "band_gap_with_spin_orbit_eV": null}, "ground_state": {"method": "r²SCAN", "program": "dft", "energy_above_hull_meV_per_atom": 111, "band_gap_eV": 0.0, "band_gap_with_spin_orbit_eV": 0.0, "magnetic_order": "none"}, "notes_on_the_results": {"notes": ["HSE06 with spin–orbit coupling wasn't run, since so plain a metal would have no gap with it either.", "The remaining notes are on the crystal's structure and ground state.", "Another structure of this formula, one built by analogy with a form of EuHgPb, in space group P6_3mc, lies 77 meV per atom below the crystal.", "Spin–orbit coupling takes the ground state's density of states at the Fermi level from 0.74 to 1.58 per eV per atom. So large a change may come from a sharp peak, and is then unreliable."]}, "run_times": {"this_property": ["HSE06 single point with band energies (6 atoms, 108 k-points, bands at 6 k-points): 88 s on 16 vCPUs (AMD EPYC)."]}}